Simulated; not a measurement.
{"formula": "V6SnGe", "space_group": "Amm2", "property": "Mössbauer parameters", "of": {"nucleus": "119Sn"}, "method": {"name": "r²SCAN", "program": "dft", "known_error": "In our tests its isomer shifts missed 27 measured ones by 0.12 mm/s on average, and its splittings were typically a quarter off, and too large for tin(II)."}, "notes": ["The parameters are for atoms at rest. Velocities are for the γ ray of 23.87 keV. The splitting has the sign of eQVzz, for the excited level's tabulated quadrupole moment Q of −132 mb (Stone, IAEA, INDC(NDS)-0833, 2021).", "The hyperfine field rests on the calculated magnetic order, leaves out its orbital and dipolar parts, and isn't given as a value. At Sb in Pd₂MnSb it was 15% too large (Phys. Rev. C 13, OSTI 7362589).", "The isomer shift is against CaSnO₃ or SnO₂, from the density at the nucleus by a straight line that is fitted to the measured shifts of 27 sites. How well it ranks similar crystals hasn't been tested.", "Spin–orbit coupling is left out, which can move the gradients at and beside Sn. In our tests it moved some heavy elements' by next to nothing, and Bi's in Bi₂Se₃ by over half.", "The gradients are those of the magnetic state, whose order, uneven filling of the orbitals or slight distortion can give a site a gradient or an asymmetry that the structure's symmetry forbids.", "The remaining notes are on the crystal's structure and ground state.", "r²SCAN can give a metal moments that are too large, or that the real one lacks, and can choose the wrong order."], "caution": "The crystal's structure or ground state is in some doubt; see the notes after the results.", "structure": {"cell": {"a": 4.37, "b": 5.884, "c": 9.004}, "sites": [["V", "2a", 0, 0, 0], ["V", "2b", 0.5, 0, 0.2625], ["V", "4d", 0, 0.2464, 0.7321], ["V", "4e", 0.5, 0.2384, 0.0337], ["Sn", "2a", 0, 0, 0.4748], ["Ge", "2b", 0.5, 0, 0.7882]], "relaxed_in": "r²SCAN", "starting_structure": "a calculated one from the Alexandria database"}, "values": {"sites": {"Sn": {"isomer_shift_mm_per_s": 1.49, "quadrupole_splitting_mm_per_s": -0.08, "Vzz_1e21_V_per_m2": 0.9, "asymmetry": 0.3, "Vzz_axis": "along b (towards a neighbouring V)", "contact_hyperfine_field_T": null}}}, "ground_state": {"method": "r²SCAN", "program": "dft", "energy_above_hull_meV_per_atom": 78, "magnetic_order": "ferrimagnetic", "kind_of_order_is_decided_in_this_method": false}, "notes_on_the_results": {"notes": ["At Sn the calculation gives a contact hyperfine field of −11.7 T, counted as positive along the crystal's net spin moment.", "By Löwdin's projections, Sn's valence shell holds 1.34 s and 3.39 p electrons, of which the p orbital along the axis of Vzz holds 1.13 electrons, and the two across it 1.13 each on average. These counts move charge from anions to cations, so they compare only between sites with like neighbours, and to about 0.03 electron. In our tests an imbalance of under 0.2 electron followed the gradient poorly. In a few test crystals an s electron was worth about +3.6 mm/s of shift, and a p electron −0.4.", "The remaining notes are on the crystal's structure and ground state.", "Another structure of this formula, one built by analogy with a form of V₆GeSi, in space group Pm-3, lies 37 meV per atom below the crystal.", "The magnetic order is undecided, since the lowest states are too close to rank with confidence."]}, "run_times": {"this_property": ["r²SCAN single point with electric field gradients, 2 runs (8 atoms, spin-polarised): 58 s (1,728 k-points) and 7.0 min (3,840 k-points) on 16 vCPUs.", "r²SCAN single point (8 atoms, 768 k-points, spin-polarised): 1.9 min on 16 vCPUs (Intel Xeon).", "Together these used 2.6 vCPU-hours."]}}